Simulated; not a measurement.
{"formula": "EuH2", "space_group": "Pnma", "property": "magnetic ground state among collinear orders", "method": {"name": "r²SCAN", "program": "dft", "known_error": "On compounds whose moments are Eu's in our tests, it told rightly whether a magnet has a net moment or is an antiferromagnet in 40 of 65, gave a net moment to 25 of the 51 antiferromagnets, and gave moments to all 6 that have no magnetic order. Its competing phases and elements may have used one too. Put on one zero, their energies agreed within 0.13 meV per atom in nine of ten, but about one magnetic run in fifty ended in another state."}, "notes": ["The moments are spins alone, and a site's is that within a sphere whose radius is about 0.4 of its atom's shortest bond.", "r²SCAN can make the volume of a compound of divalent Eu 5% too small.", "r²SCAN puts europium's filled 4f states too high, so the real gap may be much wider than r²SCAN's."], "caution": "Some of these results are doubtful; see the notes after them.", "values": {"magnetic_order": "ferromagnetic", "kind_of_order_is_decided_in_this_method": true, "net_moment_μB_per_formula_unit": 7.0, "magnetisation_T": 2.04, "site_moments_μB": {"Eu": 6.6}, "list_of_orders": [{"order": "parallel spins", "energy_meV_per_magnetic_atom": 0}, {"order": "spins opposed in 1/4 of the Eu–Eu pairs at 3.60 Å, none at 3.71 Å and 1/4 at 3.85 Å", "energy_meV_per_magnetic_atom": 12.4}, {"order": "spins opposed in none of the Eu–Eu pairs at 3.60 Å, all at 3.71 Å and half at 3.85 Å", "energy_meV_per_magnetic_atom": 14.4}, {"order": "spins opposed in half of the Eu–Eu pairs at 3.60 Å, none at 3.71 Å and half at 3.85 Å", "energy_meV_per_magnetic_atom": 15.2}, {"order": "spins opposed in all of the Eu–Eu pairs at 3.60 Å, none at 3.71 Å and none at 3.85 Å", "energy_meV_per_magnetic_atom": 21}]}, "structure": {"cell": {"a": 6.109, "b": 3.709, "c": 7.076}, "sites": [["Eu", "4c", 0.2418, 0.25, 0.115], ["H", "4c", 0.3568, 0.25, 0.4309], ["H", "4c", 0.4687, 0.25, 0.82]], "relaxed_in": "r²SCAN", "starting_structure": "a measured one, of the deuterated compound, from the Crystallography Open Database"}, "measured": ["The measured magnetic order is ferromagnetic, at low temperature (quoted by Wikipedia).", "A real order can be non-collinear, or repeat over a longer distance than any of the few arrangements that are calculated."], "ground_state": {"method": "r²SCAN", "program": "dft", "energy_above_hull_meV_per_atom": 0}, "notes_on_the_results": {"notes": ["By their coarse meshes of k-points, the list's energies can be several meV off.", "Its volume ends 6% smaller than in the measured structure from which it began, which is beyond the usual error.", "Learned potentials relaxed some other structures of this formula and put them higher, and DFT didn't calculate them, so one may still be lower.", "This is the lowest state found from 14 collinear starts. The list's distances and energies, per Eu, are from rougher runs with fewer k-points, on the structure relaxed from parallel spins. With the two compared states relaxed and with the full k-points, the best other state of short period lies 14.5 meV per Eu higher. An order that turns over less often, as with two layers up and two down, lies closer to parallel spins, at +12.4 meV per Eu in the rougher runs, but isn't counted as the best other state. The list leaves out further states, from +16.3 up."]}}